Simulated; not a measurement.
{"material": "an amorphous solid of 20.0% As, 80.0% Se by atoms", "nominal_atomic_percent": {"As": 20.0, "Se": 80.0}, "how_its_cells_were_made": "A learned potential (a NEP) cooled 6 melts of about 100 atoms (starting temperature 1200 K) at 0.7 K/ps, under 0.3 GPa, and another, PET-MAD, annealed them. VASP, in r²SCAN+rVV10 without spin, then relaxed each glass's atoms and volume at 0 K. The melts were cooled under a load, which was chosen to bring six trial glasses near their measured densities. So fast a quench leaves more disorder than a real glass has, and the composition may really crystallise or unmix.", "cell": "Number 1 of 6. One cell's values scatter about the glass's.", "atoms_in_the_cell": {"As": 20, "Se": 80}, "structure": {"method": "A learned potential's quench, last relaxed in r²SCAN+rVV10 by our DFT code.", "cubic_cell_side_angstrom": 14.499, "positions_angstrom": {"As": [[8.56, 2.41, 3.04], [3.45, 3.45, 11.54], [11.71, 2.48, 4.43], [14.37, 1.86, 1.69], [8.3, 11.39, 4.95], [1.8, 8.81, 13.86], [9.72, 6.26, 3.91], [2.58, 11.57, 11.52], [8.4, 5.16, 7.78], [12.25, 1.05, 8.84], [7.27, 8.18, 6.12], [0.28, 3.85, 9.43], [0.34, 8.82, 7.24], [5.76, 12.59, 3.03], [13.33, 12.15, 7.21], [11.77, 6.89, 6.66], [6.96, 12.82, 10.65], [3.23, 5.07, 5.04], [14.47, 2.32, 12.69], [3.2, 5.44, 1.61]], "Se": [[10.03, 2.01, 8.5], [1.13, 10.83, 0.57], [13.58, 11.5, 9.55], [2.4, 7.82, 8.0], [12.58, 10.67, 4.3], [11.95, 11.17, 14.41], [13.15, 5.57, 3.02], [6.74, 0.66, 0.38], [10.89, 4.95, 7.69], [10.44, 9.48, 9.63], [7.05, 10.53, 6.86], [4.06, 8.58, 4.66], [1.95, 12.04, 7.91], [8.09, 7.5, 8.28], [1.53, 5.76, 12.76], [4.55, 6.39, 14.23], [5.41, 8.04, 1.2], [8.91, 1.42, 0.88], [14.23, 9.04, 12.7], [8.52, 12.8, 12.56], [3.82, 9.33, 6.89], [13.06, 3.53, 11.14], [5.32, 2.13, 10.83], [3.37, 9.37, 12.08], [4.18, 0.07, 5.68], [6.73, 9.8, 12.64], [4.32, 12.47, 12.94], [6.27, 6.72, 2.92], [13.76, 2.56, 7.63], [10.18, 10.9, 1.45], [5.31, 3.32, 4.36], [5.48, 1.95, 6.3], [11.95, 14.18, 12.19], [9.24, 0.45, 10.04], [1.96, 2.21, 10.09], [8.95, 10.49, 12.92], [3.76, 11.83, 9.39], [9.77, 1.09, 4.72], [4.62, 4.81, 8.26], [12.78, 2.43, 14.4], [1.57, 4.09, 3.79], [11.43, 11.46, 10.47], [1.23, 14.28, 7.93], [6.59, 3.05, 12.57], [3.76, 5.54, 10.28], [2.72, 3.98, 7.08], [7.64, 5.04, 5.58], [4.55, 3.43, 1.2], [9.28, 8.55, 4.79], [8.31, 6.03, 1.96], [7.48, 4.99, 11.59], [14.2, 0.07, 11.74], [0.21, 7.85, 4.99], [11.09, 12.15, 3.22], [11.75, 10.44, 6.49], [1.89, 0.52, 5.77], [4.04, 1.89, 2.91], [7.16, 13.56, 4.75], [6.92, 12.89, 0.95], [11.71, 13.93, 7.12], [10.64, 5.42, 13.4], [2.21, 9.24, 3.41], [8.47, 13.06, 8.77], [11.41, 7.76, 10.84], [6.99, 10.49, 3.11], [10.58, 3.69, 2.66], [3.69, 0.19, 13.4], [10.23, 7.68, 12.97], [11.64, 7.25, 2.58], [13.64, 5.72, 5.41], [14.06, 6.69, 12.05], [12.83, 0.76, 3.15], [1.11, 4.98, 0.5], [2.84, 14.35, 1.08], [0.51, 14.16, 0.86], [2.89, 11.16, 2.08], [6.64, 10.42, 10.38], [13.51, 7.14, 8.34], [11.9, 13.56, 14.45], [9.73, 4.41, 11.47]]}}, "density": {"method": "The volume that VASP's r²SCAN+rVV10 gave after the learned potential's quench.", "known_error": "It was about 4% under the measured density in 32 chalcogenide glasses and films.", "g_per_cm3": 4.26}, "thermal_conductivity": {"method": "Calculated by the harmonic theory of Allen and Feldman, in r²SCAN+rVV10 without spin, by our plane-wave PAW DFT code. That relaxed the cell's atoms again at its volume, to 0.003 eV/Å, and found its force constants by perturbation theory, at 300 eV and Γ. They were interpolated to 4×4×4 wavevectors, with the long-ranged forces of the Born charges. A mode's diffusivity sums its couplings to the others by the heat flux, and we gave that sum's delta function a Gaussian's standard deviation of 0.36 meV, which is four spacings of the lower half of the modes. The modes have Bose–Einstein statistics, and the structure is frozen at every temperature. Anharmonicity, the long free paths of sound waves, any electrons' heat and a film's interfaces are left out.", "known_error": "It usually reads low, and it failed its check on changes. For about 35 chalcogenide glasses and films at room temperature, it gave a median of about 0.75 of the measured value, and 0.6 to 1.15 for eight in ten. Most bulk selenides read about 0.7, as did Ge₂Sb₂Te₅, the best-measured film, while one laboratory's films and two Te-rich glasses mostly read high. It followed the changes among bulk Ge–Ga–Se glasses, but among like tellurides it did worse than assuming none. Other temperatures are unchecked, and many such glasses soften or crystallise below 600 K.", "cautions": ["Some of these results are doubtful; see the notes after them."], "at_300_k_w_per_m_k": 0.141, "along_x_y_and_z_at_300_k_w_per_m_k": [0.154, 0.137, 0.133], "by_temperature_w_per_m_k": {"100 K": 0.129, "150 K": 0.136, "200 K": 0.139, "250 K": 0.14, "300 K": 0.141, "400 K": 0.142, "500 K": 0.143, "600 K": 0.143}, "notes_on_the_results": {"cautions": ["In this cell, some interpolated modes away from Γ are imaginary, and are left out."]}}, "dielectric_response": {"method": "Perturbation theory in r²SCAN+rVV10 by our DFT code, on one shifted k-point, with the ions' part from the harmonic modes at Γ. One soft mode can dominate that part in a cell.", "known_error": "These weren't checked against measurements, and defect levels in a quenched cell's gap can inflate them. In 99 chalcogenide cells the electronic constant was a median 6% above that of a method in VASP, and the static one 9%.", "electronic_dielectric_constant": 7.87, "static_dielectric_constant": 10.5, "mean_born_charges_e": {"As": 1.69, "Se": -0.42}}, "run_times": ["r²SCAN+rVV10 relaxation, perturbation theory with a field and Allen–Feldman sums in our DFT code (100 atoms): 1,215 s on 16 vCPUs (AMD EPYC)."]}